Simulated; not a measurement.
{"formula": "AgIn4SnSe8", "space_group": "R3m", "property": "Mössbauer parameters", "of": {"nucleus": "119Sn"}, "method": {"name": "r²SCAN+rVV10", "program": "dft", "known_error": "In our tests its isomer shifts missed 27 measured ones by 0.12 mm/s on average, and its splittings were typically a quarter off, and too large for tin(II)."}, "notes": ["The parameters are for atoms at rest. Velocities are for the γ ray of 23.87 keV. The splitting has the sign of eQVzz, for the excited level's tabulated quadrupole moment Q of −132 mb (Stone, IAEA, INDC(NDS)-0833, 2021).", "The isomer shift is against CaSnO₃ or SnO₂, from the density at the nucleus by a straight line that is fitted to the measured shifts of 27 sites. How well it ranks similar crystals hasn't been tested.", "Spin–orbit coupling is left out, which can move the gradients at and beside In and Sn. In our tests it moved some heavy elements' by next to nothing, and Bi's in Bi₂Se₃ by over half."], "structure": {"cell": {"a": 8.101, "c": 19.588}, "sites": [["Ag", "3a", 0, 0, 0], ["In", "3a", 0, 0, 0.2476], ["In", "9b", 0.1737, 0.8263, 0.4567], ["Sn", "3a", 0, 0, 0.6312], ["Se", "3a", 0, 0, 0.384], ["Se", "3a", 0, 0, 0.8675], ["Se", "9b", 0.1593, 0.8407, 0.7116], ["Se", "9b", 0.1776, 0.8224, 0.2046]], "relaxed_in": "r²SCAN+rVV10", "starting_structure": "a calculated one from the Alexandria database"}, "values": {"sites": {"Sn": {"isomer_shift_mm_per_s": 2.44, "quadrupole_splitting_mm_per_s": 0.12, "Vzz_1e21_V_per_m2": -1.48, "asymmetry": 0, "Vzz_axis": "along c"}}}, "ground_state": {"method": "r²SCAN+rVV10", "program": "dft", "energy_above_hull_meV_per_atom": 26, "magnetic_order": "none"}, "notes_on_the_results": {"notes": ["By Löwdin's projections, Sn's valence shell holds 1.51 s and 1.93 p electrons, of which the p orbital along the axis of Vzz holds 0.65 electrons, and the two across it 0.64 each on average. These counts move charge from anions to cations, so they compare only between sites with like neighbours, and to about 0.03 electron. In our tests an imbalance of under 0.2 electron followed the gradient poorly. In a few test crystals an s electron was worth about +3.6 mm/s of shift, and a p electron −0.4."]}, "run_times": {"this_property": ["r²SCAN+rVV10 single point with electric field gradients, 2 runs (14 atoms): 21 s (6×6×6 k-mesh) and 27 s (8×8×8 k-mesh) on 16 vCPUs (AMD EPYC).", "r²SCAN+rVV10 single point (14 atoms, 6×6×6 k-mesh): 35 s on 16 vCPUs (AMD EPYC).", "Together these used 22 vCPU-minutes."]}}